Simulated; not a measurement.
{"title": "Diffusion of Rh through Nb, as an interstitial", "series": ["Guests in Nb, between the sites", "Rh in elemental metals, between the sites"], "method": "Plane-wave PAW DFT in our DFT code, in a neutral periodic cell of the ideal crystal, of fixed size, at 0 K, with no zero-point energy or spin–orbit coupling. The learned potential PET-OMat-S 1.0 proposed starting structures, and gives none of the values. r²SCAN relaxed them with quicker settings: a 2×2×2 k-mesh, a smearing of 0.2 eV, coarser grids, larger cores for a host's late metals, and plane waves that fade out around 390 eV. r²SCAN's energies are single points at those structures, on a 5×5×5 mesh (interpolated from a coarser one) with that cutoff at 450 eV and a search for lower electronic and magnetic states, and are extrapolated from a smearing of 0.1 eV to none. PBEsol, RPBE and optB86b-vdW gave single points on the coarse mesh, with spin only where r²SCAN has moments and with those structures stretched to each one's own lattice, and take r²SCAN's correction for the mesh.", "search": "The potential found 3 forms and tried 25 paths between them. r²SCAN then made 9 relaxations, screened the saddles that could matter by single points, and made 4 climbing-image elastic bands, from bent starts. No saddle's vibrations were calculated. The search lets the guest push out a host atom that stays near, but adds no other defect to the ideal crystal. This is diffusion through the perfect lattice, while in a real film grain boundaries are often much faster.", "definitions": "The migration barrier is the highest saddle of the lowest path found on which the guest can travel without end, over the defect's lowest form. The highest saddle over the guest's own element is the solution energy plus the barrier. The guest comes from face-centred cubic Rh. A relaxation volume is by how much the defect would swell a free crystal, and directions are on the conventional cell's three axes.", "known_errors": "Against measurements, the main method's activation energies, by the lower of both routes, were 24% off on average (0.28 eV, and at worst 56% too low, for Ni in Zr) for 5 fast diffusers in Ti and Zr. Differences between guests in one host were off by 0.26 eV, which is 26% of their mean size, and 6 of the 6 over 0.3 eV had the right sign. That misses our mark for the values. The barrier wasn't checked apart from the other terms. In tests, a final mesh 1.6 times as dense moved 9 barriers by 0.01 eV on average (0.4% of their size, and 0.03 eV at most), and 21 vacancies' formation energies by 0.03 eV on average (1.4% of their size, and 0.13 eV at most). Cells of twice the size moved 14 barriers by 0.09 eV on average (3.0% of their size, and 0.39 eV at most), and 12 vacancies' formation energies by 0.07 eV on average (2.3% of their size, and 0.29 eV at most). VASP in our DFT code's place moved 7 barriers by 0.01 eV on average (0.3% of their size, and 0.02 eV at most), and 4 vacancies' formation energies by 0.01 eV on average (0.3% of their size, and 0.02 eV at most). The search can miss a lower path or form. Of 53 routes that a test searched again, twice as hard and with other potentials, 4 ended with a saddle or a resting form over 0.1 eV lower, and 2 with one that much higher, by up to 23% of the barrier. ", "host": {"name": "Nb", "structure": "body-centred cubic", "space_group": "Im-3m (229)", "r²SCAN lattice constants, Å": [3.304, 3.304, 3.304], "r²SCAN bulk modulus, GPa": 175, "supercell": "108 sites, at least 14.02 Å from their images"}, "values": {"migration barrier, eV": {"r²SCAN": 0.1, "PBEsol": 0.12, "RPBE": 0.11, "optB86b-vdW": 0.11}, "solution energy, eV": {"r²SCAN": 1.85, "PBEsol": 2.32, "RPBE": 2.0, "optB86b-vdW": 2.22}, "highest saddle over the guest's own element, eV": {"r²SCAN": 1.95, "PBEsol": 2.44, "RPBE": 2.11, "optB86b-vdW": 2.34}, "highest saddle over the guest on a host's site, eV": {"r²SCAN": 3.33, "PBEsol": 3.73, "RPBE": 3.37, "optB86b-vdW": 3.62}, "directions": "That barrier is for travel in all three dimensions.", "agreement": "r²SCAN, PBEsol, RPBE and optB86b-vdW put the migration barrier from 0.10 to 0.12 eV, a spread of 20% of r²SCAN's value."}, "rates": {"about": "Each is log₁₀ of a rate in s⁻¹, as ν exp(−E/kT) with that functional's energy. ν is 2.1 THz, the frequency in a sine-shaped well of the limiting hop's r²SCAN height, length and mass. That leaves out the entropy and the number of equivalent hops, which can add two or more decades, and an error of 0.1 eV is 0.75 decades at 400 °C. Where the barrier is under a few kT, this law doesn't hold.", "one interstitial's passages over the highest saddle": {"100 °C": {"r²SCAN": 11.0, "PBEsol": 10.7, "RPBE": 10.9, "optB86b-vdW": 10.8}, "400 °C": {"r²SCAN": 11.6, "PBEsol": 11.4, "RPBE": 11.5, "optB86b-vdW": 11.5}, "800 °C": {"r²SCAN": 11.8, "PBEsol": 11.8, "RPBE": 11.8, "optB86b-vdW": 11.8}}}, "the lowest form, in r²SCAN": {"form": "The guest lies off the sites, 1.29 Å from the nearest. Empty or shared site: Nb (1.3 Å from the guest). An atom of Nb lies off the sites, 2.32 Å from the guest.", "guest's nearest atoms' distances, Å": {"Nb": [2.32, 2.43, 2.46, 2.68, 2.68]}, "guest's Bader charge, e": -1.51, "guest's Bader volume, Å³": 19.7, "guest's moment, μB": 0.0, "relaxation volume, Å³": 23.1, "atoms around the guest (x y z from it, Å)": "Nb 1.65 0.09 -1.64; Nb -0.98 -2.00 0.98; Nb -0.95 2.06 0.96; Nb -2.52 0.04 -0.89; Nb 0.89 0.04 2.52; Nb -0.70 -1.59 -2.53; Nb 2.55 -1.60 0.70; Nb 2.54 1.68 0.70; Nb -0.70 1.69 -2.54; Nb -2.41 0.05 2.41; Nb 0.91 -3.24 -0.90"}, "the highest saddle, in r²SCAN": {"on a hop in which": "the guest moves 1.0 Å", "guest's nearest atoms' distances, Å": {"Nb": [2.34, 2.35, 2.59, 2.59, 2.81, 2.82]}, "guest's Bader charge, e": -1.57, "guest's Bader volume, Å³": 20.1, "guest's moment, μB": 0.0, "relaxation volume, Å³": 23.4, "atoms around the guest (x y z from it, Å)": "Nb -1.33 -0.82 -1.75; Nb 1.34 1.74 0.82; Nb 0.87 -2.37 0.57; Nb -0.85 -0.56 2.39; Nb -2.53 1.12 0.51; Nb 2.54 -0.50 -1.12; Nb 0.82 1.13 -2.76; Nb -0.81 2.77 -1.13; Nb -2.46 -2.16 0.51; Nb 2.48 -0.50 2.17"}, "path": {"about": "Energies here are r²SCAN's with the quicker settings, over form A, which is the lowest with the final ones. These hops can be repeated without end, and each round advances the guest by 0.95 Å along [1 -1 1] on average.", "forms": {"A": {"energy, eV": 0.0, "form": "The guest lies off the sites, 1.29 Å from the nearest. Empty or shared site: Nb (1.3 Å from the guest). An atom of Nb lies off the sites, 2.32 Å from the guest."}}, "hops": [{"from": "A", "to": "A", "in which": "the guest moves 1.0 Å", "top, eV": 0.1}]}, "run_times": ["r²SCAN relaxation of the perfect supercell, in our DFT code (108 atoms): 98 s on 16 vCPUs (AMD EPYC).", "r²SCAN single points at the full cutoff, on the fine mesh with a search for lower electronic states, and on the coarse mesh, in our DFT code (108 atoms): 847 s on 16 vCPUs (AMD EPYC).", "single points in PBEsol, RPBE, optB86b-vdW, in our DFT code (108 atoms): 233 s on 8 vCPUs (AMD EPYC).", "relaxations of a reference crystal or molecule in each functional, in our DFT code, 4 runs (1 atoms): 4 to 12 s each on 8 vCPUs (AMD EPYC).", "a search for forms and paths with the learned potential PET-OMat-S 1.0, which only proposes structures (109 atoms): 392 s on 8 vCPUs (AMD EPYC).", "a stretch of the search for the lowest path, which is many r²SCAN relaxations and elastic bands, in our DFT code (109 atoms): 165 s on one H100.", "r²SCAN single points at the full cutoff, on the fine mesh with a search for lower electronic states, and on the coarse mesh, in our DFT code, 2 runs (109 atoms): 41 to 49 s each on one H100.", "single points in PBEsol, RPBE, optB86b-vdW, in our DFT code (109 atoms): 19 s on one H100."]}